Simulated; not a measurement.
{"formula": "CsCeGeS4", "space_group": "P2_1/m", "property": "band gap", "method": {"name": "HSE06, without phonons or spin–orbit coupling", "program": "dft", "known_error": "We have no test on such magnets, and in our tests on 44 magnetic insulators of 3d metals HSE06 missed the measured gap by 0.7 eV on average."}, "notes": ["Whether the gap is direct is judged in the zone of the magnetic cell, which is twice as large as the crystal's primitive cell and folds its bands.", "The remaining notes are on the crystal's structure and ground state.", "r²SCAN leaves the 4f electron of trivalent Ce at the Fermi level, which can make an insulator a metal. A partly filled 4f shell has several states in r²SCAN, and a calculation can end in one that is up to 0.1 eV per atom above the lowest.", "r²SCAN+rVV10 can choose the wrong magnetic order, or give one to a crystal that really has none."], "caution": "The crystal's structure or ground state is in some doubt; see the notes after the results.", "structure": {"cell": {"a": 6.571, "b": 6.722, "c": 9.408, "beta": 108.88}, "sites": [["Cs", "2e", 0.2334, 0.25, 0.4375], ["Ce", "2e", 0.2646, 0.25, 0.9503], ["Ge", "2e", 0.7074, 0.25, 0.8261], ["S", "2e", 0.9038, 0.25, 0.6776], ["S", "2e", 0.9106, 0.25, 0.0657], ["S", "4f", 0.4861, 0.5067, 0.7923]], "relaxed_in": "r²SCAN+rVV10", "starting_structure": "a calculated one from the Alexandria database"}, "values": {"band_gap_eV": 3.26, "gap_type": "indirect", "least_direct_gap_eV": 3.44}, "ground_state": {"method": "r²SCAN+rVV10", "program": "dft", "energy_above_hull_meV_per_atom": 6, "band_gap_eV": 1.0, "magnetic_order": "antiferromagnetic"}, "notes_on_the_results": {"notes": ["The remaining notes are on the crystal's structure and ground state.", "The crystal lies 6 meV per atom above another structure of this formula, one built by analogy with a form of CsSmGeS₄, in space group P2_12_12_1."]}, "run_times": {"this_property": ["HSE06 single point with band energies (28 atoms, 12 k-points, bands at 5 k-points, spin-polarised): 45 min on 32 vCPUs (Intel Xeon)."]}}